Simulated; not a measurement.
{"formula": "LaCeH2Cl4", "space_group": "P-6m2", "property": "orbital make-up of the electronic states", "method": {"name": "r²SCAN+rVV10, with Löwdin's projections of the states", "program": "our DFT code", "known_error": "In our tests on 61 crystals, our DFT code and VASP agreed within 0.05 eV on a centre and 1 point on a share nine times in ten, but another choice of orbitals often changes a share by 10 to 60% of itself, and typically moves a centre by 0.1 eV, or by 0.3 for an early metal's d and 0.7 for a metal's p."}, "notes": ["Our DFT code projects the states on free atoms' orbitals, made orthogonal by Löwdin's method, and our own script averages over energy, so counts and shares are approximate.", "A shell's centre is the mean energy of the middle 80% of its filled states, over all its element's atoms, and its marks are the means around their 10% and 90% points. Its count includes its share of the bonds, so a formally empty shell has one too.", "The shares of the highest filled and the lowest empty state are means over any states that are degenerate with them. Those within 0.3 eV can differ, since a flatter band nearby can outweigh that state.", "The rest of the states lies in shells that aren't named, such as most elements' outer s, or in no orbital, as between the atoms. Most metals' empty p shells aren't projected on, so their neighbours' counts and shares take in part of that weight.", "The d shells of La and Ce are wide enough to take in part of the neighbours' states, so their weight in the filled states can be too high.", "The f shell of La is empty in the free atom, so its count is mixed in from other states, and its weight in the filled states depends much on the projection.", "These states are calculated without spin–orbit coupling, which would split Ce 4f.", "The remaining notes are on the crystal's structure and ground state.", "r²SCAN leaves the 4f electron of trivalent Ce at the Fermi level, which can make an insulator a metal. A partly filled 4f shell has several states in r²SCAN, and a calculation can end in one that is up to 0.1 eV per atom above the lowest.", "r²SCAN+rVV10 can choose the wrong magnetic order, or give one to a crystal that really has none."], "caution": "The crystal's structure or ground state is in some doubt; see the notes after the results.", "structure": {"cell": {"a": 4.001, "c": 12.846}, "sites": [["La", "1a", 0, 0, 0], ["Ce", "1b", 0, 0, 0.5], ["H", "1c", "1/3", "2/3", 0], ["H", "1f", "2/3", "1/3", 0.5], ["Cl", "2h", "1/3", "2/3", 0.3631], ["Cl", "2i", "2/3", "1/3", 0.1393]], "relaxed_in": "r²SCAN+rVV10", "starting_structure": "a calculated one from the Open Quantum Materials Database"}, "values": {"filled_shells": {"La 5d": {"electrons_per_atom": 1.6, "centre_eV": null, "lower_mark_eV": null, "upper_mark_eV": -2.8}, "La 4f": {"electrons_per_atom": 0.2, "centre_eV": -3.38, "lower_mark_eV": -4.6, "upper_mark_eV": -2.7}, "Ce 5d": {"electrons_per_atom": 1.7, "centre_eV": null, "lower_mark_eV": null, "upper_mark_eV": -2.7}, "Ce 4f": {"electrons_per_atom": 1.2, "centre_eV": -0.3, "lower_mark_eV": -3.2, "upper_mark_eV": 0.0}, "H 1s": {"electrons_per_atom": 1.1, "centre_eV": -3.25, "lower_mark_eV": -5.3, "upper_mark_eV": -2.6}, "Cl 3p": {"electrons_per_atom": 5.3, "centre_eV": -4.24, "lower_mark_eV": -5.2, "upper_mark_eV": -3.4}}, "shares_within_0.3_eV_of_the_valence_band_top_percent": {"Ce 4f": 97, "Ce 5d": 1, "Cl 3p": 1}, "shares_within_0.3_eV_of_the_conduction_band_bottom_percent": {"Ce 4f": 97, "Ce 5d": 2, "Cl 3p": 1}, "shares_of_the_highest_filled_state_percent": {"Ce 4f": 96, "Ce 5d": 2, "Cl 3p": 1, "H 1s": 1}, "shares_of_the_lowest_empty_state_percent": {"Ce 4f": 96, "Ce 5d": 3, "Cl 3p": 1, "the rest": 1}}, "ground_state": {"method": "r²SCAN+rVV10", "program": "our DFT code", "energy_above_hull_meV_per_atom": 1, "magnetic_order": "antiferromagnetic", "kind_of_order_is_decided_in_this_method": false}, "notes_on_the_results": {"notes": ["Part of La 5d lies far down, among the s bands, which pull its lower mark down to −10.1 eV, and can pull its centre too, which comes out at −4.28 eV, so neither is given as a value.", "Part of Ce 5d lies far down, among the s bands, which pull its lower mark down to −11.1 eV, and can pull its centre too, which comes out at −4.36 eV, so neither is given as a value.", "Energies are from the valence-band top, and states are counted down to −12 eV, or −17 for La 5d, Ce 5d and Cl 3p. A shell may have gaps between its marks, so its centre is a mean and needn't be a level. Weight in a distant band can pull a mark far out, and the centre too.", "The remaining notes are on the crystal's structure and ground state.", "The magnetic order is undecided, since the states that were compared may fill their orbitals differently.", "Beside the open 4f shell of trivalent Ce, the gap in r²SCAN+rVV10 usually opens at the 4f levels, and one of this size was typically a third of HSE06's in our tests."]}, "run_times": {"this_property": ["Our DFT code, r²SCAN+rVV10 single point with density of states (32 atoms, 80 k-points, 8×8×8 k-mesh for the density of states, spin-polarised): 6.6 min on 16 vCPUs (Intel Xeon)."]}}